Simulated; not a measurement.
{"subject": "Segregation of Cu as an interstitial to the Σ3 (112)[1-10] symmetric tilt boundary of TiN (rock salt)", "series": ["Guests as interstitials at the Σ3 (112)[1-10] symmetric tilt boundary of TiN (rock salt), in which the guest changes", "Cu as an interstitial at the grain boundaries of TiN (rock salt), in which the boundary changes"], "method": "Plane-wave PAW r²SCAN, at a cutoff of 510 eV, with no spin–orbit coupling, zero-point energy or entropy. The periodic cell has 240 sites and one guest for every 0.88 nm² of the boundary, 9.5 Å from its images. Its size is fixed, and its second boundary, whose atoms are held, is 13.4 Å away. The learned potential PET-MAD proposed forms at the boundary from 62 starts. r²SCAN relaxed 1 of those forms, mostly the likeliest to be lowest. The perfect crystal, in a cell of 128 sites, was searched likewise. Throughout, the perfect crystal included, the guest is an added atom. It may prefer another sort of site, which isn't compared here. A guest beside a vacancy wasn't tried, and a large one may lie lower there. Relaxations ran to 0.015 eV/Å, looser than the program's default, on 4 k-points with a Gaussian smearing of 0.25 eV. Each energy is a single point on 24 k-points, at a smearing of 0.15 eV, with a search for lower electronic states, extrapolated to no smearing. In those the program solves a few k-points and interpolates to the rest, which isn't its default, and the search's trials take a coarser mesh. The other cells' meshes are about as dense. The other methods are such single points on r²SCAN's lowest structures, scaled to their own volume of TiN: PBEsol (480 eV, lengths × 0.9931) and RPBE (480 eV, lengths × 1.01). Neighbours are an element's atoms up to 1.25 times as far as its nearest. A segregation energy is a form's energy less that of the guest's lowest form in the perfect crystal, so a negative one means that the boundary binds it. The perfect crystal's lowest form was also relaxed in r²SCAN in a cell of 432 sites. That changes its lowest energy by -0.12 eV in r²SCAN, and the segregation energies count from there. PBEsol and RPBE take r²SCAN's change. Whether the guest would dissolve or precipitate isn't tested.", "known_errors": "In our tests on 6 cases in conducting compounds, twice the area moved the lowest segregation energy by 0.03 eV on average (3% of the mean size, and at most 0.05 eV), and the change in the work of separation by 0.02 eV on average (2% of the mean size, and at most 0.03 eV). Harder searches on other potentials found a form over 0.05 eV lower, in the bulk or at the boundary, in 1 of 20 random cases, and on the faces in 1 of 20. The wider cells were of NiAl, RuAl and TiN, the searches were in those, ZrN and TaN, and neither had a silicide or an antisite. An added guest in a conducting compound has many forms. ", "lab_check": "Too few measurements could be compared to pass or fail our segregation energies in conducting compounds. Against the only one, a loosely measured free energy in NiAl, r²SCAN bound the guest too strongly, by 438% of the measured size.", "clean_boundary": {"method": "r²SCAN", "crystal": "rock salt", "sigma": 3, "disorientation_deg": 60.0, "energy_J_m2": 2.389, "excess_volume_A": 0.42, "work_of_separation_J_m2": 3.28, "roomiest_hole_radius_A": 1.92, "roomiest_hole_radius_in_the_bulk_A": 1.83, "repeat_in_coincidence_cells": 1, "found_by": "A search of 555 trials on interatomic potentials, ranked by the learned PET-MAD, varied the grains' slide, the boundary's number of atoms and its repeat, at the crystal's composition. r²SCAN relaxed the lowest candidates, and this is the lowest of those that ended soundly, or the simplest that ties with it."}, "in_the_perfect_crystal": [{"form": "interstitial", "r²SCAN": {"nearest_site_of_the_clean_cell_A": 1.83, "guest_to_neighbours_A": {"N": [1.92, 1.92, 1.92, 1.92], "Ti": [2.19, 2.2, 2.2, 2.2]}, "guest_Voronoi_volume_A3": 7.3, "largest_move_of_the_host_A": 0.36, "guest_Bader_charge_e": 0.48}}], "at_the_boundary": [{"form": "interstitial, on the plane", "such_places_per_nm2": 4.56, "r²SCAN": {"nearest_site_of_the_clean_cell_A": 1.88, "guest_to_neighbours_A": {"N": [1.94, 1.94, 2.03, 2.03], "Ti": [2.57, 2.57, 2.57, 2.57, 2.62, 2.62, 2.91, 2.91]}, "guest_Voronoi_volume_A3": 9.6, "largest_move_of_the_host_A": 0.22, "guest_Bader_charge_e": 0.42, "segregation_energy_eV": -5.89}}], "lowest_form": {"segregation_energy_eV": {"r²SCAN": -5.89, "PBEsol": -6.13, "RPBE": -5.64}, "agreement": "The methods agree on the sign. In r²SCAN, PBEsol and RPBE the boundary binds the guest. They span 0.49 eV, or 8% of the largest."}, "cohesion": {"method": "The cell is parted at a weak cut, though not the weakest, by 13 Å of vacuum, with a dipole correction, and relaxed. The change in the work of separation is the guest's energy on the faces less that in its lowest form at the boundary (Rice and Wang's measure), so a positive one strengthens it and a negative one embrittles it. This is ideal brittle parting, with no plasticity, and it matters only as far as the guest gathers there. r²SCAN relaxed 4 of the potential's forms on the faces.", "lab_check": "Too few measurements could be compared to pass or fail our changes to cohesion in conducting compounds. r²SCAN had the right sign for 0 of 2 guests that mechanical tests find to strengthen NiAl's boundaries, or for 2 of 2 with the guest left where the cut finds it. No other compound was checked.", "with_the_guest_in_its_lowest_form_on_or_just_under_either_face": {"form": "added, 0.6 Å beyond the outermost plane of a face that ends in N", "r²SCAN": {"guest_to_neighbours_A": {"N": [1.96, 1.96], "Ti": [2.57, 2.57, 2.62]}, "largest_move_of_the_host_A": 0.1, "guest_Bader_charge_e": 0.2, "change_in_work_function_eV": -0.3, "segregation_energy_eV": -6.89}, "change_in_work_of_separation_eV_per_guest": {"r²SCAN": -1.0, "PBEsol": -0.85, "RPBE": -1.07}, "at_this_coverage": {"r²SCAN": {"J_m2": -0.18, "percent_of_the_clean_work": -5.6}}, "agreement": "The methods agree on the sign. In r²SCAN, PBEsol and RPBE it lowers the work of this parting, which may not be the easiest. They span 0.22 eV, or 21% of the largest."}, "with_the_guest_left_where_that_cut_finds_it": "the same form"}, "structure": {"about": "The lowest form at the boundary, relaxed in r²SCAN, in Å, from the guest outwards. The boundary is normal to z.", "cell": [[5.985, 7.33, 0.0], [-5.985, 7.33, 0.0], [0.0, 0.0, 26.757]], "atoms": "Cu 0.00 0.00 0.00; N 0.00 1.48 1.26; N 0.00 1.48 -1.25; N -1.48 -1.39 0.00; N 1.48 -1.39 0.00; Ti 1.56 0.26 -2.02; Ti -1.56 0.26 -2.02; Ti 1.56 0.26 2.02; Ti -1.56 0.26 2.02; Ti 0.00 -2.28 -1.30; Ti 0.00 -2.28 1.30; Ti -1.52 2.48 0.00; Ti 1.52 2.48 0.00; N 0.00 -0.99 -2.85; N 0.00 -0.99 2.85; N -2.99 1.45 1.22; N -2.99 1.45 -1.22; N 2.99 1.45 -1.22; N 2.99 1.45 1.22; Ti 0.00 2.69 2.82; Ti 0.00 2.69 -2.82; Ti -2.98 -2.25 -1.26; Ti -2.98 -2.25 1.26; Ti 2.98 -2.25 -1.26; Ti 2.99 -2.25 1.26; N -1.50 1.44 -3.70; N -1.50 1.44 3.70; N 1.50 1.44 -3.70; N 1.50 1.44 3.70; N -3.00 -0.99 -2.83; N 3.00 -0.99 -2.83; N -3.00 -0.99 2.83; N 3.00 -0.99 2.83; N 1.49 -3.50 -1.93; N -1.49 -3.50 -1.93; N 1.49 -3.51 1.93; N -1.49 -3.51 1.93; N 1.50 3.84 1.92; N -1.50 3.84 1.92; N 1.50 3.84 -1.92; N -1.50 3.84 -1.92; Ti 0.00 0.19 -4.55; Ti 0.00 0.19 4.55; Ti 1.49 -2.23 -3.73; Ti -1.49 -2.23 -3.73; Ti 1.49 -2.23 3.73; Ti -1.49 -2.23 3.73; N -4.48 -1.24 0.00; N 4.48 -1.24 0.00; Ti 4.50 0.19 1.82; Ti 4.50 0.20 -1.82; Ti -4.50 0.19 1.82; Ti -4.50 0.20 -1.82; Ti 3.00 2.68 2.81; Ti 3.00 2.68 -2.81; Ti -3.01 2.68 2.81; Ti -3.01 2.68 -2.81; Ti -1.50 -4.89 0.00; Ti 1.50 -4.89 0.00; Ti 0.00 5.07 1.25; Ti 0.00 5.07 -1.25; Ti -3.01 0.21 -4.53; Ti -3.01 0.21 4.53; Ti 3.02 0.21 -4.53; Ti 3.02 0.21 4.54; Ti 0.00 -4.68 -2.81; Ti 0.00 -4.68 2.81; N 1.50 -1.00 -5.43; N -1.50 -1.00 -5.43; N -1.50 -1.00 5.43; N 1.50 -1.00 5.43; N 0.00 -3.45 -4.57; N 0.00 -3.45 4.57; N -4.49 1.42 -3.67; N -4.49 1.42 3.67; N 4.49 1.42 -3.67; N 4.49 1.42 3.67; N 0.00 3.89 -4.56; N 0.00 3.89 4.56; N 0.00 -5.88 -1.21; N 0.00 -5.88 1.21; Ti 1.50 2.66 -5.43; Ti -1.50 2.66 -5.43; Ti 1.50 2.66 5.43; Ti -1.50 2.66 5.43; N 0.00 1.44 -6.27; N 0.00 1.44 6.27; N -2.99 -3.45 -4.57; N 2.99 -3.45 -4.57; N -2.99 -3.45 4.57; N 2.99 -3.45 4.57; Ti 1.50 5.12 3.70; Ti -1.50 5.12 3.70; Ti 1.50 5.12 -3.70; Ti -1.50 5.12 -3.70; Ti 0.00 -2.24 -6.29; Ti 0.00 -2.24 6.29; N 0.00 6.35 2.81; N 0.00 6.35 -2.81; N -3.00 1.44 -6.26; N 3.00 1.44 -6.26; N -3.00 1.44 6.27; N 3.00 1.44 6.27; N -4.49 -1.00 -5.42; N 4.49 -1.00 -5.42; N -4.49 -1.00 5.42; N 4.49 -1.00 5.42; Ti -1.50 0.24 -7.14; Ti 1.50 0.24 -7.14; Ti -1.49 0.24 7.14; Ti 1.50 0.24 7.14; Ti 2.99 -2.23 -6.28; Ti 2.99 -2.23 6.28; Ti -3.00 -2.23 -6.28; Ti -3.00 -2.23 6.28; Ti 1.49 -4.66 -5.44; Ti -1.49 -4.66 -5.44; Ti 1.49 -4.66 5.44; Ti -1.49 -4.66 5.44; N 0.00 -1.00 -7.99; N 0.00 -1.00 7.99; N -1.50 -3.43 -7.16; N 1.50 -3.43 -7.16; N -1.50 -3.43 7.16; N 1.50 -3.43 7.16; Ti 0.00 5.10 -6.28; Ti 0.00 5.10 6.28; N -1.50 3.90 -7.15; N 1.50 3.90 -7.15; N -1.50 3.90 7.15; N 1.50 3.90 7.15; Ti 0.00 2.67 -7.98; Ti 0.00 2.67 7.98; Ti 0.00 -7.12 -4.51; Ti 0.00 -7.13 4.51; Ti -4.49 0.24 -7.14; Ti -4.49 0.24 7.14; Ti 4.49 0.24 -7.14; Ti 4.49 0.24 7.14; N -2.99 -1.00 -7.99; N 3.00 -1.00 -7.99; N -2.99 -1.00 7.99; N 3.00 -1.00 7.99; N 0.00 -5.89 -6.26; N 0.00 -5.89 6.26; Ti -2.99 2.67 -7.98; Ti -2.99 2.67 7.98; Ti 2.99 2.67 -7.98; Ti 3.00 2.67 7.98; N -1.50 1.46 -8.84; N 1.50 1.46 -8.84; N -1.50 1.46 8.84; N 1.50 1.46 8.84; Ti 0.00 -4.66 -7.98; Ti 0.00 -4.66 7.98; Ti -1.50 -2.20 -8.90; Ti 1.50 -2.20 -8.90; Ti -1.50 -2.20 8.90; Ti 1.50 -2.20 8.90; Ti 0.00 0.23 -9.69; Ti 0.00 0.23 9.69; N -4.49 1.45 -8.84; N 4.49 1.45 -8.84; N -4.49 1.45 8.84; N 4.49 1.45 8.84; Ti -2.99 0.23 -9.69; Ti 2.99 0.23 -9.69; Ti -2.99 0.23 9.69; Ti 2.99 0.23 9.69; N 0.00 6.33 -7.99; N 0.00 6.33 7.99; N 0.00 -3.42 -9.74; N 0.00 -3.42 9.74; Ti -1.50 5.13 -8.90; Ti -1.49 5.13 8.90; Ti 1.50 5.13 8.90; Ti 1.50 5.13 -8.90; N 0.00 3.91 -9.74; N 0.00 3.91 9.74; N -1.50 -1.01 -10.59; N 1.50 -1.01 -10.59; N -1.50 -1.01 10.59; N 1.50 -1.01 10.59; N -2.99 -3.42 -9.74; N 2.99 -3.42 -9.74; N -2.99 -3.42 9.74; N 2.99 -3.42 9.74; Ti -1.50 2.68 -10.60; Ti 1.50 2.68 -10.60; Ti -1.49 2.68 10.60; Ti 1.50 2.68 10.60; N -4.49 -1.01 -10.59; N -4.49 -1.01 10.59; N 4.49 -1.01 -10.59; N 4.49 -1.01 10.59; N 0.00 1.51 -11.47; N 0.00 1.51 11.48; Ti -1.49 -4.65 -10.60; Ti -1.49 -4.65 10.60; Ti 1.50 -4.65 -10.60; Ti 1.50 -4.65 10.60; Ti 0.00 -2.19 -11.56; Ti 0.00 -2.19 11.56; N -2.99 1.50 -11.47; N 2.99 1.50 -11.47; N -2.99 1.50 11.48; N 2.99 1.50 11.48; Ti 0.00 -7.10 -9.69; Ti 0.00 -7.10 9.69; Ti -2.99 -2.19 -11.56; Ti 2.99 -2.19 -11.56; Ti -2.99 -2.19 11.56; Ti 2.99 -2.19 11.56; Ti -1.50 0.26 -12.13; Ti 1.50 0.26 -12.13; Ti -1.50 0.26 12.13; Ti 1.50 0.26 12.13; Ti 0.00 5.14 -11.56; Ti 0.00 5.14 11.56; N -1.50 -3.44 -12.18; N 1.50 -3.44 -12.18; N -1.50 -3.44 12.18; N 1.50 -3.44 12.18; N 0.00 -5.83 -11.47; N -1.50 3.89 -12.18; N 1.50 3.89 -12.18; N 0.00 -5.83 11.48; N -1.50 3.89 12.18; N 1.50 3.89 12.18; Ti -4.49 0.26 -12.13; Ti -4.49 0.26 12.13; Ti 4.49 0.26 -12.13; Ti 4.49 0.26 12.13; N 0.00 -0.75 -13.38; Ti 0.00 2.87 -13.38; N -2.99 -0.75 -13.38; N 2.99 -0.75 -13.38; Ti -2.99 2.87 -13.38; Ti 2.99 2.87 -13.38; Ti 0.00 -4.46 -13.38; N 0.00 6.58 -13.38"}, "run_times": ["relaxations with the learned potential PET-MAD, which propose the guest's sites, 4 runs (128 to 240 atoms): 90 to 595 s each on 16 vCPUs (AMD EPYC, Intel Xeon).", "r²SCAN relaxation, 3 runs (128 to 129 atoms): 110 to 148 s each on 8 vCPUs (AMD EPYC).", "r²SCAN single point, with a search for lower electronic states, in the DFT code (128 atoms): 31 s on one H200.", "r²SCAN single point, with a search for lower electronic states, in the DFT code, 2 runs (128 to 129 atoms): 316 to 457 s each on 16 vCPUs (AMD EPYC).", "PBEsol stresses of the perfect crystal, for its lattice, in the DFT code (2 atoms): 5 s on 16 vCPUs (AMD EPYC).", "PBEsol single point, with a search for lower electronic states, in the DFT code (129 atoms): 200 s on 16 vCPUs (AMD EPYC).", "PBEsol single point, with a search for lower electronic states, in the DFT code (128 atoms): 26 s on one H200.", "RPBE stresses of the perfect crystal, for its lattice, in the DFT code (2 atoms): 5 s on 16 vCPUs (AMD EPYC).", "RPBE single point, with a search for lower electronic states, in the DFT code (129 atoms): 220 s on 16 vCPUs (Intel Xeon).", "RPBE single point, with a search for lower electronic states, in the DFT code (128 atoms): 25 s on one H200.", "r²SCAN relaxation, 3 runs (240 to 241 atoms): 237 to 472 s each on 16 vCPUs (AMD EPYC, Intel Xeon).", "r²SCAN single point, with a search for lower electronic states, in the DFT code, in which at least one calculation stopped for want of memory: 97 s on 16 vCPUs (AMD EPYC).", "r²SCAN single point, with a search for lower electronic states, in the DFT code, 8 runs (129 to 433 atoms): 32 to 142 s each on one H100.", "PBEsol single point, with a search for lower electronic states, in the DFT code, 4 runs (240 to 241 atoms): 37 to 61 s each on one H100.", "RPBE single point, with a search for lower electronic states, in the DFT code, 4 runs (240 to 241 atoms): 34 to 58 s each on one H100.", "r²SCAN relaxation, 7 runs (240 to 433 atoms): 20 to 33 s each on one H100."]}